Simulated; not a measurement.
{"formula": "Ag3(AsF6)F2", "space_group": "C222", "property": "phonon spectrum", "method": {"name": "harmonic phonons by finite displacements in r²SCAN+rVV10", "program": "Our DFT code for the forces and phonopy 4.13 for the interpolation, with our own scripts for the force constants and sums", "known_error": "In our tests of r²SCAN, 11 of 136 crystals with a measured structure had an imaginary mode, and in 7 crystals whose lowest mode was at 20i to 73i cm⁻¹, VASP's lay within 9 cm⁻¹ of it."}, "notes": ["The force constants are from frozen waves at 6 distinct wavevectors, on a superlattice that is at least 9 Å across.", "The LO–TO splitting is from Born charges and ε∞ found by perturbation theory in our DFT code with r²SCAN.", "The optical frequencies at Γ are without the shift of the longitudinal modes.", "The zone's boundary is listed only where a wave doubles the cell.", "The dispersion's lines are in the reciprocal axes of the conventional cell, and run from Γ up to the wave that doubles the primitive cell. A point with * is interpolated, which is least sure for the lowest branches, and can make a real mode imaginary. At ζ = 0 the longitudinal modes have their shift for that direction. On a superlattice under 10 Å across, a low mode with * can be off by half or more, as one was in our test of HfVGe.", "A negative frequency is an imaginary one.", "Wavevectors q are in the reciprocal axes of the conventional cell. After ≡ comes the shortest equivalent one.", "The remaining notes are on the crystal's structure and ground state.", "r²SCAN+rVV10 puts Cu's and Ag's filled d levels too high, so such a compound's gap is typically 1 to 2 eV too narrow, and can close."], "caution": "Some of these results are doubtful; see the notes after them.", "values": {"has_imaginary_modes": true, "most_imaginary_frequency_cm-1": -52, "most_imaginary_at": "q = (1, 0, 0) ≡ (0, 1, 0)", "highest_frequency_cm-1": 735, "optical_frequencies_at_gamma_cm-1": [-49, -31, 6, 31, 31, 59, 62, 68, 82, 114, 133, 140, 166, 170, 235, 245, 261, 276, 283, 348, 358, 360, 381, 387, 391, 392, 397, 539, 576, 642, 666, 674, 711], "highest_longitudinal_frequency_at_gamma_cm-1": 732, "frequencies_at_zone_boundary_cm-1": {"q = (1, 0, 0) ≡ (0, 1, 0)": [-52, -41, -26, -24, 11, 38, 54, 60, 66, 74, 78, 82, 103, 103, 152, 162, 167, 233, 249, 265, 273, 322, 353, 360, 363, 376, 378, 381, 406, 408, 545, 584, 650, 657, 667, 734], "q = (1, 0, 1/2) ≡ (0, 1, 1/2)": [-51, -26, -22, 15, 16, 40, 53, 54, 61, 64, 74, 76, 85, 136, 152, 152, 167, 232, 249, 265, 273, 322, 352, 362, 369, 370, 379, 381, 407, 408, 545, 583, 651, 658, 667, 734], "q = (0, 0, 1/2)": [-49, -26, -19, -17, 16, 27, 42, 54, 56, 57, 70, 90, 113, 114, 140, 175, 181, 236, 246, 261, 279, 280, 348, 358, 383, 384, 385, 392, 395, 403, 539, 576, 642, 666, 711, 714], "q = (1/2, 1/2, 1/2)": [-32, -17, -12, 19, 29, 42, 51, 62, 73, 78, 78, 102, 107, 129, 131, 152, 163, 237, 245, 275, 285, 328, 334, 353, 358, 376, 386, 390, 393, 411, 552, 574, 657, 658, 666, 730], "q = (1/2, 1/2, 0)": [-30, -23, -21, 26, 36, 40, 51, 61, 72, 79, 82, 102, 110, 126, 127, 154, 162, 237, 244, 277, 283, 328, 333, 354, 358, 374, 386, 390, 394, 411, 551, 575, 656, 657, 666, 730]}, "dispersion_cm-1": {"(ζ, 0, 0)": {"ζ = 0": [-36, -27, 0, 0, 0, 6, 31, 43, 59, 68, 69, 82, 116, 133, 140, 166, 170, 235, 245, 276, 283, 285, 359, 360, 360, 381, 387, 392, 397, 399, 539, 576, 666, 667, 674, 711], "ζ = 1/2*": [-36, -22, -11, 24, 31, 46, 59, 61, 64, 74, 84, 90, 110, 123, 139, 151, 163, 237, 244, 276, 298, 326, 336, 354, 367, 368, 379, 385, 402, 405, 552, 576, 656, 659, 671, 720], "ζ = 1": [-52, -41, -26, -24, 11, 38, 54, 60, 66, 74, 78, 82, 103, 103, 152, 162, 167, 233, 249, 265, 273, 322, 353, 360, 363, 376, 378, 381, 406, 408, 545, 584, 650, 657, 667, 734]}, "(0, ζ, 0)": {"ζ = 0": [-49, -31, 0, 0, 0, 26, 31, 33, 59, 62, 68, 82, 114, 133, 145, 166, 170, 235, 245, 261, 276, 283, 348, 359, 360, 387, 391, 392, 397, 419, 541, 576, 642, 666, 674, 732], "ζ = 1/2*": [-49, -26, -24, 15, 30, 31, 41, 44, 53, 71, 75, 80, 109, 118, 153, 161, 167, 237, 245, 263, 276, 291, 351, 355, 361, 383, 385, 394, 404, 412, 543, 579, 646, 664, 668, 734], "ζ = 1": [-52, -41, -26, -24, 11, 38, 54, 60, 66, 74, 78, 82, 103, 103, 152, 162, 167, 233, 249, 265, 273, 322, 353, 360, 363, 376, 378, 381, 406, 408, 545, 584, 650, 657, 667, 734]}, "(0, 0, ζ)": {"ζ = 0": [-49, -31, 0, 0, 0, 6, 31, 31, 62, 68, 68, 83, 114, 133, 140, 170, 180, 235, 246, 261, 276, 283, 348, 359, 381, 385, 387, 391, 396, 403, 539, 576, 642, 666, 711, 714], "ζ = 1/4*": [-49, -29, -13, -12, 12, 29, 32, 37, 60, 66, 69, 86, 114, 124, 140, 173, 180, 235, 246, 261, 277, 282, 348, 358, 382, 385, 386, 391, 395, 403, 539, 576, 642, 666, 711, 714], "ζ = 1/2": [-49, -26, -19, -17, 16, 27, 42, 54, 56, 57, 70, 90, 113, 114, 140, 175, 181, 236, 246, 261, 279, 280, 348, 358, 383, 384, 385, 392, 395, 403, 539, 576, 642, 666, 711, 714]}}, "density_of_states": {"bin_width_cm-1": 40, "percent_of_modes": [8, 14, 7, 7, 3, 3, 7, 4, 7, 12, 4, 0, 0, 3, 3, 0, 8, 1, 2], "percent_imaginary": 8.4}, "mean_frequency_cm-1": null, "zero_point_energy_meV_per_atom": null, "vibrational_entropy_J_per_K_mol_atoms": null, "isochoric_heat_capacity_J_per_K_mol_atoms": null}, "structure": {"cell": {"a": 5.599, "b": 7.609, "c": 8.836}, "sites": [["Ag", "2a", 0, 0, 0], ["Ag", "4k", 0.25, 0.25, 0.7956], ["As", "2d", 0, 0, 0.5], ["F", "4g", 0, 0.2781, 0], ["F", "4h", 0, 0.2266, 0.5], ["F", "8l", 0.2197, -0.0043, 0.6409]], "relaxed_in": "r²SCAN+rVV10", "starting_structure": "a calculated one from the Alexandria database"}, "ground_state": {"method": "r²SCAN+rVV10", "program": "our DFT code", "energy_above_hull_meV_per_atom": 116, "magnetic_order": "none"}, "notes_on_the_results": {"notes": ["There are imaginary modes at 6 of the 6 wavevectors that were calculated. The lowest calculated mode is 52i cm⁻¹ at the zone-boundary point q = (1, 0, 0) ≡ (0, 1, 0). It has 86% of its kinetic energy on F and 14% on Ag. F moves furthest. So the crystal would distort at 0 K, unless zero-point motion prevents it. Heat can make such a structure stable, which harmonic phonons can't show.", "The sums over the modes don't count as values, since they need every mode to be real. With every imaginary mode, which is 8.4% of all, taken as a real one of the same size, the sums over the zone give a mean frequency of 263 cm⁻¹, a zero-point energy of 48.9 meV per atom, and at 298 K an entropy of 33.7 and a heat capacity of 20.8 J/(K·mol of atoms). The lowest gap in the spectrum runs from 181 to 232 cm⁻¹.", "The remaining notes are on the crystal's structure and ground state.", "The crystal's relaxation moved far from the starting structure.", "The crystal's strongest bonds, judged by their lengths, formed layers before its relaxation, and now form a three-dimensional network."]}, "run_times": {"this_property": ["Our DFT code, r²SCAN+rVV10 single point (12 atoms, 128 k-points): 21 s on 4 vCPUs (AMD EPYC).", "Our DFT code, r²SCAN+rVV10 single point, 90 runs: from 6 s (12 atoms, 128 k-points) to 24 s (24 atoms, 64 k-points) on 16 vCPUs, summing to 23 min.", "Our DFT code, r²SCAN DFPT permittivity and Born charges with their ground state (12 atoms, 96 k-points, further k-points of its own for the field's response): 37 s on 16 vCPUs (AMD EPYC).", "phonopy, phonon spectrum and thermal properties from given force constants (12 atoms): 3 s on 4 vCPUs (AMD EPYC).", "phonopy, phonon density of states from given force constants (12 atoms): 2 s on 4 vCPUs (AMD EPYC).", "phonopy, phonon dispersion from given force constants (12 atoms): 1 s on 4 vCPUs (AMD EPYC).", "Together these used 6.3 vCPU-hours."]}}